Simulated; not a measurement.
{"material": "TiS on 4H-SiC(000-1)", "family": "contacts to silicon carbide", "design": {"semiconductor": "4H-SiC", "face": "(000-1)", "contact": "TiS"}, "name": "TiS on 4H-SiC(000-1)", "semiconductor": "4H-SiC", "semiconductor_face": "(000-1)", "contact": "TiS", "contact_structure": "relaxed from COD 9008918", "contact_space_group": "P6_3/mmc", "spin": "none, so any magnetic order is left out", "terminating_element": null, "segregated_element": null, "method": "Periodic cells of alternating semiconductor and contact, each with two interfaces and its own orientation of the contact, which takes the strain. The learned potential PET-MAD chose each cell's endings and arrangement. Our DFT code then relaxed all but the semiconductor's middle in r²SCAN (PAW, 480 eV). A barrier joins r²SCAN's Fermi level to the bulk's HSE06 band edges through the electrostatic potential in that middle, with spin–orbit coupling in the valence edge. It is the named face's, and the interface energy is the mean of that face's and the opposite one's. The interface energy is against the bulk semiconductor and the strained contact, whose strain energy is the learned potential's, at the chemical potentials given, which are in the middle of any range that is left free, and against the pure element for any added atoms. That with no reservoir has each cell at the potentials that favour it least, of those that the two crystals allow. A relaxation has settled once its forces are under 0.12 eV/Å and the next step promises under 0.03 eV, or once they are under 0.35 eV/Å and two steps have gained under 0.03 eV.", "check_against_measurements": {"summary": "This method failed its comparison with measurements on such contacts. Against 8 published barriers of cleanly laid or reacted contacts on bare 6H-SiC, it was 0.39 eV off (root mean square), and 0.18 eV too high on average. Seven more, on oxygen-covered 3C-SiC, were 0.71 eV too low. Over all 15, the difference between two contacts was 0.51 eV off, which is worse than the 0.41 eV of predicting none, and had the right sign in only 12 of 23 pairs that differ by 0.2 eV or more. Most compounds, and interface energies, are unchecked. The calculated gaps are 0.11 to 0.14 eV under the measured ones in Hara's thesis (Kyoto University). So these values are this method's, and aren't known to be a real contact's.", "properties": {}}, "notes": ["with one cell, the barrier is that of the arrangement found, and another search could give a different one", "on this polar face the barrier is rough, as the potential's slope in the semiconductor's middle is followed in a straight line to the face", "every interface is clean and at 0 K; the search lets the outer 3 to 4 Å of each crystal mix, which for a reactive metal can take up most or all of the contact, as that may be only 11 Å thick", "the search is short and can miss the lowest arrangement, and the barriers have no image lowering or band bending", "the k-mesh is shifted to leave out the zone's centre, so states at a band's very edge aren't sampled; a negative barrier means that the Fermi level lies in the band, and its size is rough", "VASP supplied the band edges' small steps from the k-mesh to the true extrema, and the spin–orbit shift", "the search could add or remove outer atoms, so the element that meets the contact needn't be the one that usually ends this face"], "electron_barrier_eV": 0.72, "hole_barrier_eV": 2.42, "hse06_band_gap_eV": 3.14, "interface_energy_J_per_m2": 1.28, "interface_energy_with_no_reservoir_J_per_m2": 1.28, "values_are": "means over the cells", "cells_without_a_result": 0, "barrier_standard_error_eV": 0.27, "barrier_standard_error_is": "from the 0.27 eV by which such a contact's cells usually scatter", "chemical_potentials_against_the_elements_eV": {"Si": -0.36, "C": -0.36, "Ti": -1.59, "S": -1.59}, "cells": [{"contact_face": "(0001)", "contact_strains_percent": [-5.9, -5.9], "area_angstrom2": 24.6, "formula": "C27S12Si27Ti12", "electron_barrier_eV": 0.72, "hole_barrier_eV": 2.42, "interface_energy_J_per_m2": 1.28, "rough_electron_barrier_at_the_opposite_face_eV": -0.25, "k_mesh": [6, 6, 1], "largest_force_eV_per_angstrom": 0.068, "relaxation_settled": true, "thickest_mixed_layer_angstrom": 0.0, "contact_atoms": 24, "contact_atoms_over_3.6_angstrom_from_the_semiconductors": 15, "structure_from_the_learned_potential": {"lattice_angstrom": [[4.614, 2.664, 0.0], [-4.614, 2.664, 0.0], [-0.002, -0.016, 36.004]], "species": ["Ti", "Ti", "Ti", "S", "S", "S", "Si", "Si", "Si", "C", "C", "C", "Si", "Si", "Si", "C", "C", "C", "Si", "Si", "Si", "C", "C", "C", "Si", "Si", "Si", "C", "C", "C", "Si", "Si", "Si", "C", "C", "C", "Si", "Si", "Si", "C", "C", "C", "Si", "Si", "Si", "C", "C", "C", "Si", "Si", "Si", "C", "C", "C", "Si", "Si", "Si", "C", "C", "C", "Ti", "Ti", "Ti", "S", "S", "S", "Ti", "Ti", "Ti", "S", "S", "S", "Ti", "Ti", "Ti", "S", "S", "S"], "cartesian_positions_angstrom": [[-3.072, 1.786, -14.085], [0.004, 1.786, -14.085], [3.08, 1.786, -14.085], [-1.533, 2.674, -12.53], [0.005, 0.01, -12.53], [1.543, 2.674, -12.53], [-1.537, 2.666, -10.351], [-4.613, 2.666, -10.351], [1.54, 2.666, -10.351], [0.001, 3.553, -9.788], [-1.537, 0.89, -9.788], [-3.076, 3.553, -9.788], [-3.075, 3.554, -7.857], [-1.537, 0.89, -7.857], [0.0, 3.554, -7.857], [-1.538, 4.442, -7.265], [-3.075, 1.778, -7.266], [0.0, 1.778, -7.266], [0.0, 1.777, -5.344], [1.538, 4.441, -5.344], [-1.538, 4.441, -5.344], [1.538, 0.889, -4.734], [-1.538, 0.889, -4.734], [0.0, 3.553, -4.734], [1.538, 0.888, -2.832], [-1.538, 0.888, -2.832], [0.0, 3.552, -2.832], [-1.538, 2.664, -2.209], [0.0, 0.0, -2.209], [1.538, 2.664, -2.209], [-1.538, 2.664, -0.315], [0.0, 0.0, -0.315], [1.538, 2.664, -0.315], [1.538, 0.888, 0.315], [-1.538, 0.888, 0.315], [0.0, 3.552, 0.315], [1.538, 0.888, 2.203], [-1.538, 0.888, 2.203], [0.0, 3.552, 2.203], [0.0, 1.776, 2.826], [1.538, 4.44, 2.826], [-1.538, 4.44, 2.826], [0.0, 1.776, 4.715], [1.538, 4.438, 4.715], [-1.538, 4.439, 4.715], [1.538, 0.886, 5.356], [-1.537, 0.887, 5.356], [-0.0, 3.551, 5.356], [-0.001, 3.549, 7.228], [1.537, 0.887, 7.228], [-1.538, 0.886, 7.228], [1.537, 2.662, 7.864], [-1.539, 2.661, 7.863], [-4.614, 2.661, 7.863], [-1.535, 2.661, 9.74], [1.54, 2.661, 9.74], [-4.611, 2.661, 9.74], [-3.074, 3.548, 10.407], [0.002, 3.548, 10.407], [-1.536, 0.885, 10.407], [-1.536, 4.437, 11.983], [-3.074, 1.773, 11.983], [0.001, 1.773, 11.983], [0.001, 3.549, 13.612], [-1.537, 0.885, 13.612], [-3.074, 3.549, 13.612], [-3.074, 1.773, 15.29], [-1.537, 4.436, 15.29], [0.001, 1.773, 15.29], [1.54, 2.661, 16.936], [-1.536, 2.661, 16.936], [-4.612, 2.661, 16.936], [-3.073, 1.772, 18.601], [-1.535, 4.436, 18.601], [0.002, 1.772, 18.601], [0.003, 3.548, 20.227], [-3.073, 3.548, 20.227], [-1.535, 0.884, 20.227]]}, "structure_relaxed_in_r2scan": {"lattice_angstrom": [[4.614, 2.664, 0.0], [-4.614, 2.664, 0.0], [0.0, 0.006, 36.009]], "species": ["Ti", "Ti", "Ti", "S", "S", "S", "Si", "Si", "Si", "C", "C", "C", "Si", "Si", "Si", "C", "C", "C", "Si", "Si", "Si", "C", "C", "C", "Si", "Si", "Si", "C", "C", "C", "Si", "Si", "Si", "C", "C", "C", "Si", "Si", "Si", "C", "C", "C", "Si", "Si", "Si", "C", "C", "C", "Si", "Si", "Si", "C", "C", "C", "Si", "Si", "Si", "C", "C", "C", "Ti", "Ti", "Ti", "S", "S", "S", "Ti", "Ti", "Ti", "S", "S", "S", "Ti", "Ti", "Ti", "S", "S", "S"], "cartesian_positions_angstrom": [[-3.074, 1.762, -14.094], [0.002, 1.762, -14.094], [3.078, 1.762, -14.094], [-1.536, 2.651, -12.532], [0.002, -0.012, -12.532], [1.54, 2.651, -12.532], [-1.537, 2.667, -10.372], [-4.613, 2.667, -10.372], [1.539, 2.667, -10.372], [0.001, 3.555, -9.775], [-1.537, 0.891, -9.775], [-3.075, 3.555, -9.775], [-3.075, 3.556, -7.868], [-1.538, 0.892, -7.868], [0.0, 3.556, -7.868], [-1.538, 4.444, -7.254], [-3.076, 1.78, -7.254], [0.0, 1.78, -7.254], [0.0, 1.779, -5.351], [1.538, 4.443, -5.351], [-1.538, 4.442, -5.351], [1.538, 0.89, -4.728], [-1.538, 0.89, -4.728], [0.001, 3.554, -4.728], [1.538, 0.888, -2.832], [-1.538, 0.888, -2.832], [0.0, 3.552, -2.832], [-1.538, 2.664, -2.209], [0.0, 0.0, -2.209], [1.538, 2.664, -2.209], [-1.538, 2.664, -0.315], [0.0, 0.0, -0.315], [1.538, 2.664, -0.315], [1.538, 0.888, 0.315], [-1.538, 0.888, 0.315], [0.0, 3.552, 0.315], [1.538, 0.888, 2.203], [-1.538, 0.888, 2.203], [0.0, 3.552, 2.203], [0.0, 1.776, 2.826], [1.538, 4.44, 2.826], [-1.538, 4.44, 2.826], [0.001, 1.775, 4.725], [1.539, 4.439, 4.725], [-1.537, 4.439, 4.725], [1.539, 0.887, 5.353], [-1.537, 0.887, 5.353], [0.001, 3.551, 5.353], [0.001, 3.55, 7.246], [1.539, 0.886, 7.246], [-1.537, 0.886, 7.246], [1.539, 2.662, 7.862], [-1.537, 2.662, 7.862], [-4.612, 2.662, 7.862], [-1.536, 2.661, 9.759], [1.54, 2.661, 9.759], [-4.612, 2.661, 9.759], [-3.074, 3.549, 10.387], [0.002, 3.549, 10.387], [-1.536, 0.885, 10.387], [-1.536, 4.436, 11.95], [-3.074, 1.772, 11.95], [0.002, 1.772, 11.95], [0.002, 3.548, 13.588], [-1.536, 0.885, 13.588], [-3.074, 3.548, 13.588], [-3.074, 1.774, 15.257], [-1.536, 4.438, 15.257], [0.002, 1.774, 15.257], [1.54, 2.662, 16.918], [-1.536, 2.662, 16.918], [-4.611, 2.662, 16.918], [-3.073, 1.773, 18.587], [-1.536, 4.437, 18.587], [0.002, 1.773, 18.587], [0.002, 3.547, 20.218], [-3.073, 3.547, 20.218], [-1.535, 0.884, 20.218]]}}], "run_times": ["structure search with the learned potential PET-MAD, 2 runs (78 to 191 atoms): 530 to 1,088 s each on 16 vCPUs (AMD EPYC).", "r²SCAN relaxation in our DFT code (78 atoms): 102 s on 16 vCPUs (Intel Xeon).", "r²SCAN single point in our DFT code (78 atoms): 147 s on 16 vCPUs (Intel Xeon)."]}